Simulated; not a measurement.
{"formula": "ZrTaSn", "space_group": "P4/nmm", "property": "optical response and colour of a metal", "method": {"name": "r²SCAN", "program": "dft", "known_error": "In our tests on 21 metals, its reflectance near 633 nm missed the measured one by 4 percentage points in the median, but by 19 to 28 in copper, TiN and AuAl₂, and in an earlier test by 38 in VN."}, "notes": ["The spectrum is that of independent particles, without local fields or spin–orbit coupling. The free electrons' damping isn't calculated, but taken as 0.1 eV. The transitions between bands are smeared by 0.1 eV, and their lifetimes, which would smooth peaks and dips, are left out.", "A reflectance is a flat surface's at normal incidence, and the colour is that of its mirror reflection in daylight. They and ε are means over polarisations. The film is free-standing and has that mean ε, and the sunlight is AM1.5G. The sphere is far smaller than the wavelength, and a value for a range is a mean over photon energy. The dip is the lowest clear local minimum from 390 to 750 nm, and its place is only rough.", "The lowest plasmon is taken as the first energy at which ε₁ rises through zero with an ε₂ under 2, or under 5 if that zero is sharp. The strongest peak of energy loss can lie far higher. Over 8 eV ε₁ often grazes zero, so the plasmon can be many eV wide, and another zero could have counted. Its energy hasn't been tested against measurement."], "structure": {"origin_choice": 2, "cell": {"a": 4.009, "c": 7.888}, "sites": [["Zr", "2c", 0.25, 0.25, 0.3595], ["Ta", "2a", 0.75, 0.25, 0], ["Sn", "2c", 0.25, 0.25, 0.7342]], "relaxed_in": "r²SCAN", "starting_structure": "a guess, made by putting other elements into a known structure and scaling its cell"}, "values": {"unscreened_plasma_energy_of_free_electrons_eV": 3.9, "least_unscreened_plasma_energy_over_polarisations_eV": 2.58, "polarisation_of_plasmon_and_onset": "across c", "lowest_plasmon_eV": 16.9, "interband_onset_eV": null, "reflectance_percent": {"450 nm": 48, "550 nm": 52, "633 nm": 49, "650 nm": 49}, "permittivity_at_633_nm": {"ε1": 4.5, "ε2": 18}, "dip_in_reflectance": {"wavelength_nm": 440, "reflectance_percent": 48}, "interband_ε2": {"0.5 eV": 49, "0.75 eV": 38, "1 eV": 32, "1.25 eV": 28, "1.5 eV": 22, "2 eV": 18, "3 eV": 17, "5 eV": 7.5}, "colour_CIELAB": {"L*": 77, "a*": -3, "b*": 3, "C*": 4}, "sunlight_absorbed_by_an_opaque_piece_percent": 45, "daylight_through_a_10_nm_film_percent": 23, "width_of_hyperbolic_range_eV": 0.0, "absorption_of_a_small_sphere_in_water_um2_per_um3": {"400 to 700 nm": 13, "700 to 1350 nm": 5.6}, "mean_interband_ε2_from_800_to_2500_nm": 33}, "ground_state": {"method": "r²SCAN", "program": "dft", "energy_above_hull_meV_per_atom": 41, "magnetic_order": "none"}, "notes_on_the_results": {"notes": ["The free electrons' plasma energy is 3.90 eV (4.4 across c and 2.6 along c). The plasmon is given for light polarised across c, where the crystal conducts best. That polarisation's ε₁ first rises through zero at 1.37 eV, but with an ε₂ of 21 that is too damped to count as a plasmon. The lowest zero that is sharp, or has little loss, is the plasmon at 16.90 eV.", "Up to 8 eV, the mean ε₂ of the transitions between bands has a local peak of 11 at 6.5 eV. For light polarised across c, the ε₂ of the transitions between bands is already over 1 at 0.3 eV, the lowest energy that is looked at, so no onset is given. A clear window, in which it stays under 1 just above the plasmon, is looked for only where the plasmon lies under 5 eV.", "At 633 nm, by axis, ε is 7.5 + 17i across c and −1.5 + 20i along c. Depending on the polarisation, it reflects 46% across c and 55% along c, a contrast of 9 points.", "The absorption of a small sphere of it in water has no strong, clear peak between 0.5 and 5 eV, but rises to 48 μm² per μm³ by 5 eV. The sphere's plasmon needs ε₁ near −3.5 and a small ε₂.", "From 1.38 eV to 2.57 eV, ε₁ is negative for one polarisation and positive for another, and that is the widest of several such stretches. But to count as hyperbolic it has to be larger in size than ε₂ in both, and no such range is 0.05 eV wide. Within that stretch it comes nearest at 2.24 eV, where ε is 6.9 + 22i across c and −3.1 + 16i along c."]}, "run_times": {"this_property": ["r²SCAN single point with independent-particle optics (6 atoms, 486 k-points, 97 bands, k·p interpolation between the k-points): 67 s on 4 vCPUs (Intel Xeon)."]}}